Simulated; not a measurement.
{"material": "amorphous Hf₀.₆Si₀.₄O₁.₄₅N₀.₃₆ on GaN", "family": "amorphous insulators on GaN and silicon carbide", "design": {"channel": "GaN", "host": "Hf", "guest": "Si", "share": 0.4, "nitrogen": 0.2}, "what": "one periodic stack of amorphous Hf₀.₆Si₀.₄O₁.₄₅N₀.₃₆ and GaN(0001), with two interfaces", "formula": "Ga120Hf24H18N136O65Si16", "method": "Quenched from the melt with the learned potential PET-MAD, and partly relaxed in r²SCAN with the channel's inner planes held. The barriers use this stack's line-up, HSE06 edges for the channel, and dielectric-dependent PBE0 edges for the vibrating glass. The channel is two mirrored halves, whose backs are capped with hydrogen and face each other across a gap.", "check_against_measurements": {"summary": "Barriers for holes were compared with 18 photoemission values from three groups, mostly of simple oxides on GaN. A change of insulator within one group's values was 0.63 eV off, against 1.03 eV for predicting no change, but among the metal oxides alone it was hardly better than predicting no change. Barriers for electrons failed the same check (1.6 eV off, no better than no change), and oxynitrides, the interface's own dipole and the other properties are unchecked.", "properties": {"barrier for holes": {"bar": "missed, with an error in a change of 0.63 eV, where 0.5 was allowed and predicting no change gives 1.03", "least_change_taken_as_resolved": "0.65 eV"}}, "failed": {"barrier for electrons": "an error in a change of 1.63 eV, against a bar of 0.50 and 1.60 for predicting no change"}}, "known_limit": "Against 12 measured cases on GaN and SiC, ten of this method's conduction edges were within about 0.8 eV, as often high as low. MgO's was about 3 eV too low, and that of an oxide of Al and Ti 1.5 eV too high. So a change in the barrier for electrons between insulators was no better than predicting none.", "caveats": ["By our own rule, a cell is partly crystallised if its cations' strongest Bragg peak is over half a perfect crystal's. Glassy ones have 0.15 to 0.4 of it, and some lie between.", "The hybrid's gaps of these glasses can miss those of real films by about 2 eV either way. Silica's is 9.9 eV against a measured 8.9 (Afanas'ev and Stesmans, 2000), and MgO's barriers on GaN are 2.3 eV for holes and 0.1 for electrons, against a measured 1.2 and 2.8 (Supardan and colleagues, 2019)."], "against_photoemission": "This very pair wasn't compared. In the check's HfO₂ on GaN, the barrier for holes is 0.31 eV above the median of 2 series of measurements (whose values span 1.3 eV). Nitrogen moves the valence edge, and this design may miss by another amount.", "quench_ps": 13.8, "partly_crystallised": false, "strongest_bragg_peak_of_the_cations": 0.319, "barriers_ev": {"electrons": 2.4, "holes": 0.183}, "r2scan_gap_at_one_k_point_ev": 1.808, "largest_force_left_ev_angstrom": 0.079, "structure_from_learned_potential": {"lattice_angstrom": [[9.567, 5.524, 0.0], [-9.567, 5.524, 0.0], [0.0, 0.0, 46.659]], "sites_fractional": [["Ga", 0.002, 0.5066, 0.6005], ["Ga", 0.1706, 0.8358, 0.5975], ["Ga", 0.0028, 0.0026, 0.6021], ["Ga", 0.161, 0.3283, 0.6025], ["Ga", 0.3329, 0.6725, 0.6018], ["Ga", 0.3302, 0.1662, 0.5991], ["Ga", 0.5009, 0.5015, 0.6015], ["Ga", 0.6656, 0.8355, 0.6009], ["Ga", 0.501, 0.0096, 0.6019], ["Ga", 0.669, 0.3386, 0.5993], ["Ga", 0.8384, 0.672, 0.6024], ["Ga", 0.8311, 0.1717, 0.6028], ["N", 0.1702, 0.6681, 0.586], ["N", 0.3365, 0.0044, 0.5855], ["N", 0.1643, 0.1687, 0.5865], ["N", 0.3326, 0.5019, 0.5906], ["N", 0.4992, 0.838, 0.5887], ["N", 0.498, 0.3357, 0.5879], ["N", 0.6675, 0.6667, 0.5883], ["N", 0.8342, 0.0037, 0.589], ["N", 0.6682, 0.1723, 0.5865], ["N", 0.8358, 0.5064, 0.5872], ["N", 0.0002, 0.8354, 0.5867], ["N", 0.0007, 0.3374, 0.5878], ["Ga", 0.1671, 0.6664, 0.5447], ["Ga", 0.3346, 0.0009, 0.5447], ["Ga", 0.1657, 0.1667, 0.5453], ["Ga", 0.3327, 0.4999, 0.5465], ["Ga", 0.4997, 0.8344, 0.5461], ["Ga", 0.4996, 0.3334, 0.5455], ["Ga", 0.6674, 0.6665, 0.546], ["Ga", 0.8341, 0.0013, 0.5464], ["Ga", 0.6672, 0.167, 0.5454], ["Ga", 0.8342, 0.5014, 0.5455], ["Ga", 0.9993, 0.8336, 0.5453], ["Ga", 0.9998, 0.3334, 0.5461], ["N", 0.0, 0.5, 0.532], ["N", 0.1667, 0.8333, 0.532], ["N", 0.0, 0.0, 0.532], ["N", 0.1667, 0.3333, 0.532], ["N", 0.3333, 0.6667, 0.532], ["N", 0.3333, 0.1667, 0.532], ["N", 0.5, 0.5, 0.532], ["N", 0.6667, 0.8333, 0.532], ["N", 0.5, 0.0, 0.532], ["N", 0.6667, 0.3333, 0.532], ["N", 0.8333, 0.6667, 0.532], ["N", 0.8333, 0.1667, 0.532], ["Ga", 0.0, 0.5, 0.49], ["Ga", 0.1667, 0.8333, 0.49], ["Ga", 0.0, 0.0, 0.49], ["Ga", 0.1667, 0.3333, 0.49], ["Ga", 0.3333, 0.6667, 0.49], ["Ga", 0.3333, 0.1667, 0.49], ["Ga", 0.5, 0.5, 0.49], ["Ga", 0.6667, 0.8333, 0.49], ["Ga", 0.5, 0.0, 0.49], ["Ga", 0.6667, 0.3333, 0.49], ["Ga", 0.8333, 0.6667, 0.49], ["Ga", 0.8333, 0.1667, 0.49], ["N", 0.1667, 0.6667, 0.4763], ["N", 0.3333, 1.0, 0.4763], ["N", 0.1667, 0.1667, 0.4763], ["N", 0.3333, 0.5, 0.4763], ["N", 0.5, 0.8333, 0.4763], ["N", 0.5, 0.3333, 0.4763], ["N", 0.6667, 0.6667, 0.4763], ["N", 0.8333, 1.0, 0.4763], ["N", 0.6667, 0.1667, 0.4763], ["N", 0.8333, 0.5, 0.4763], ["N", 0.0, 0.8333, 0.4763], ["N", 1.0, 0.3333, 0.4763], ["Ga", 0.1667, 0.6667, 0.4343], ["Ga", 0.3333, 1.0, 0.4343], ["Ga", 0.1667, 0.1667, 0.4343], ["Ga", 0.3333, 0.5, 0.4343], ["Ga", 0.5, 0.8333, 0.4343], ["Ga", 0.5, 0.3333, 0.4343], ["Ga", 0.6667, 0.6667, 0.4343], ["Ga", 0.8333, 1.0, 0.4343], ["Ga", 0.6667, 0.1667, 0.4343], ["Ga", 0.8333, 0.5, 0.4343], ["Ga", 0.0, 0.8333, 0.4343], ["Ga", 1.0, 0.3333, 0.4343], ["N", 0.0, 0.5, 0.4206], ["N", 0.1667, 0.8333, 0.4206], ["N", 0.0, 0.0, 0.4206], ["N", 0.1667, 0.3333, 0.4206], ["N", 0.3333, 0.6667, 0.4206], ["N", 0.3333, 0.1667, 0.4206], ["N", 0.5, 0.5, 0.4206], ["N", 0.6667, 0.8333, 0.4206], ["N", 0.5, 0.0, 0.4206], ["N", 0.6667, 0.3333, 0.4206], ["N", 0.8333, 0.6667, 0.4206], ["N", 0.8333, 0.1667, 0.4206], ["Ga", 0.0, 0.5, 0.3787], ["Ga", 0.1667, 0.8333, 0.3787], ["Ga", 0.0, 0.0, 0.3787], ["Ga", 0.1667, 0.3333, 0.3787], ["Ga", 0.3333, 0.6667, 0.3787], ["Ga", 0.3333, 0.1667, 0.3787], ["Ga", 0.5, 0.5, 0.3787], ["Ga", 0.6667, 0.8333, 0.3787], ["Ga", 0.5, 0.0, 0.3787], ["Ga", 0.6667, 0.3333, 0.3787], ["Ga", 0.8333, 0.6667, 0.3787], ["Ga", 0.8333, 0.1667, 0.3787], ["N", 0.1667, 0.6667, 0.365], ["N", 0.3333, 1.0, 0.365], ["N", 0.1667, 0.1667, 0.365], ["N", 0.3333, 0.5, 0.365], ["N", 0.5, 0.8333, 0.365], ["N", 0.5, 0.3333, 0.365], ["N", 0.6667, 0.6667, 0.365], ["N", 0.8333, 1.0, 0.365], ["N", 0.6667, 0.1667, 0.365], ["N", 0.8333, 0.5, 0.365], ["N", 0.0, 0.8333, 0.365], ["N", 1.0, 0.3333, 0.365], ["H", 0.3333, 1.0, 0.3431], ["H", 0.1667, 0.1667, 0.3431], ["H", 0.3333, 0.5, 0.3431], ["H", 0.5, 0.8333, 0.3431], ["H", 0.6667, 0.6667, 0.3431], ["H", 0.6667, 0.1667, 0.3431], ["H", 0.8333, 0.5, 0.3431], ["H", 0.0, 0.8333, 0.3431], ["H", 1.0, 0.3333, 0.3431], ["Ga", 0.0038, 0.5063, 0.0025], ["Ga", 0.1672, 0.8367, 0.0004], ["Ga", 0.0064, 0.9994, 0.0026], ["Ga", 0.1776, 0.331, 0.0002], ["Ga", 0.3333, 0.6697, 0.0016], ["Ga", 0.3387, 0.1747, 0.9987], ["Ga", 0.5015, 0.5092, 0.9974], ["Ga", 0.6719, 0.8328, 0.0018], ["Ga", 0.5014, 0.9972, 0.9994], ["Ga", 0.6755, 0.3319, 0.9987], ["Ga", 0.8318, 0.6655, 0.0004], ["Ga", 0.8347, 0.163, 0.002], ["N", 0.169, 0.671, 0.0148], ["N", 0.3366, 0.0034, 0.0132], ["N", 0.1711, 0.1638, 0.0151], ["N", 0.3345, 0.5053, 0.0146], ["N", 0.5032, 0.8326, 0.0132], ["N", 0.5081, 0.3405, 0.0109], ["N", 0.6691, 0.668, 0.0154], ["N", 0.8383, 0.0003, 0.0149], ["N", 0.6684, 0.1634, 0.0143], ["N", 0.8347, 0.4994, 0.0139], ["N", 0.9991, 0.8306, 0.0145], ["N", 0.0053, 0.3352, 0.0117], ["Ga", 0.1674, 0.6678, 0.0565], ["Ga", 0.3338, 0.0008, 0.0552], ["Ga", 0.168, 0.1664, 0.0563], ["Ga", 0.3345, 0.501, 0.0558], ["Ga", 0.5006, 0.8335, 0.0558], ["Ga", 0.5012, 0.3349, 0.0543], ["Ga", 0.6665, 0.6662, 0.0561], ["Ga", 0.8339, 0.9996, 0.0565], ["Ga", 0.6662, 0.1662, 0.0559], ["Ga", 0.8325, 0.4998, 0.0559], ["Ga", 0.9995, 0.8324, 0.0561], ["Ga", 0.0015, 0.3336, 0.0554], ["N", 0.0, 0.5, 0.0694], ["N", 0.1667, 0.8333, 0.0694], ["N", 0.0, 0.0, 0.0694], ["N", 0.1667, 0.3333, 0.0694], ["N", 0.3333, 0.6667, 0.0694], ["N", 0.3333, 0.1667, 0.0694], ["N", 0.5, 0.5, 0.0694], ["N", 0.6667, 0.8333, 0.0694], ["N", 0.5, 0.0, 0.0694], ["N", 0.6667, 0.3333, 0.0694], ["N", 0.8333, 0.6667, 0.0694], ["N", 0.8333, 0.1667, 0.0694], ["Ga", 0.0, 0.5, 0.1113], ["Ga", 0.1667, 0.8333, 0.1113], ["Ga", 0.0, 0.0, 0.1113], ["Ga", 0.1667, 0.3333, 0.1113], ["Ga", 0.3333, 0.6667, 0.1113], ["Ga", 0.3333, 0.1667, 0.1113], ["Ga", 0.5, 0.5, 0.1113], ["Ga", 0.6667, 0.8333, 0.1113], ["Ga", 0.5, 0.0, 0.1113], ["Ga", 0.6667, 0.3333, 0.1113], ["Ga", 0.8333, 0.6667, 0.1113], ["Ga", 0.8333, 0.1667, 0.1113], ["N", 0.1667, 0.6667, 0.125], ["N", 0.3333, 1.0, 0.125], ["N", 0.1667, 0.1667, 0.125], ["N", 0.3333, 0.5, 0.125], ["N", 0.5, 0.8333, 0.125], ["N", 0.5, 0.3333, 0.125], ["N", 0.6667, 0.6667, 0.125], ["N", 0.8333, 1.0, 0.125], ["N", 0.6667, 0.1667, 0.125], ["N", 0.8333, 0.5, 0.125], ["N", 0.0, 0.8333, 0.125], ["N", 1.0, 0.3333, 0.125], ["Ga", 0.1667, 0.6667, 0.167], ["Ga", 0.3333, 1.0, 0.167], ["Ga", 0.1667, 0.1667, 0.167], ["Ga", 0.3333, 0.5, 0.167], ["Ga", 0.5, 0.8333, 0.167], ["Ga", 0.5, 0.3333, 0.167], ["Ga", 0.6667, 0.6667, 0.167], ["Ga", 0.8333, 1.0, 0.167], ["Ga", 0.6667, 0.1667, 0.167], ["Ga", 0.8333, 0.5, 0.167], ["Ga", 0.0, 0.8333, 0.167], ["Ga", 1.0, 0.3333, 0.167], ["N", 0.0, 0.5, 0.1807], ["N", 0.1667, 0.8333, 0.1807], ["N", 0.0, 0.0, 0.1807], ["N", 0.1667, 0.3333, 0.1807], ["N", 0.3333, 0.6667, 0.1807], ["N", 0.3333, 0.1667, 0.1807], ["N", 0.5, 0.5, 0.1807], ["N", 0.6667, 0.8333, 0.1807], ["N", 0.5, 0.0, 0.1807], ["N", 0.6667, 0.3333, 0.1807], ["N", 0.8333, 0.6667, 0.1807], ["N", 0.8333, 0.1667, 0.1807], ["Ga", 0.0, 0.5, 0.2227], ["Ga", 0.1667, 0.8333, 0.2227], ["Ga", 0.0, 0.0, 0.2227], ["Ga", 0.1667, 0.3333, 0.2227], ["Ga", 0.3333, 0.6667, 0.2227], ["Ga", 0.3333, 0.1667, 0.2227], ["Ga", 0.5, 0.5, 0.2227], ["Ga", 0.6667, 0.8333, 0.2227], ["Ga", 0.5, 0.0, 0.2227], ["Ga", 0.6667, 0.3333, 0.2227], ["Ga", 0.8333, 0.6667, 0.2227], ["Ga", 0.8333, 0.1667, 0.2227], ["N", 0.1667, 0.6667, 0.2364], ["N", 0.3333, 1.0, 0.2364], ["N", 0.1667, 0.1667, 0.2364], ["N", 0.3333, 0.5, 0.2364], ["N", 0.5, 0.8333, 0.2364], ["N", 0.5, 0.3333, 0.2364], ["N", 0.6667, 0.6667, 0.2364], ["N", 0.8333, 1.0, 0.2364], ["N", 0.6667, 0.1667, 0.2364], ["N", 0.8333, 0.5, 0.2364], ["N", 0.0, 0.8333, 0.2364], ["N", 1.0, 0.3333, 0.2364], ["H", 0.3333, 1.0, 0.2582], ["H", 0.1667, 0.1667, 0.2582], ["H", 0.3333, 0.5, 0.2582], ["H", 0.5, 0.8333, 0.2582], ["H", 0.6667, 0.6667, 0.2582], ["H", 0.6667, 0.1667, 0.2582], ["H", 0.8333, 0.5, 0.2582], ["H", 0.0, 0.8333, 0.2582], ["H", 1.0, 0.3333, 0.2582], ["O", 0.5723, 0.2738, 0.9057], ["O", 0.5544, 0.1442, 0.7163], ["Si", 0.2312, 0.4009, 0.7129], ["O", 0.6668, 0.0334, 0.6899], ["N", 0.027, 0.546, 0.641], ["Si", 0.1756, 0.0304, 0.7622], ["Hf", 0.7487, 0.9785, 0.7717], ["O", 0.0018, 0.5308, 0.9607], ["O", 0.6745, 0.3818, 0.6385], ["O", 0.8089, 0.8743, 0.7466], ["Si", 0.8782, 0.013, 0.9489], ["N", 0.5531, 0.912, 0.7454], ["O", 0.7076, 0.9793, 0.8538], ["O", 0.6049, 0.9325, 0.9111], ["Hf", 0.9859, 0.3608, 0.6611], ["Si", 0.0881, 0.2678, 0.772], ["Hf", 0.3847, 0.9052, 0.786], ["Hf", 0.1143, 0.1565, 0.675], ["O", 0.3559, 0.1472, 0.9587], ["O", 0.1269, 0.2983, 0.642], ["N", 0.1908, 0.8422, 0.6378], ["O", 0.5102, 0.9838, 0.9603], ["N", 0.8895, 0.8878, 0.8593], ["O", 0.9589, 0.1658, 0.8407], ["O", 0.6509, 0.8059, 0.6401], ["O", 0.3105, 0.8222, 0.824], ["Hf", 0.4531, 0.2537, 0.7197], ["N", 0.33, 0.5923, 0.8357], ["Si", 0.6819, 0.6873, 0.9483], ["O", 0.3899, 0.8246, 0.8744], ["O", 0.3055, 0.0832, 0.7393], ["N", 0.9432, 0.0121, 0.6965], ["Si", 0.5834, 0.4178, 0.661], ["O", 0.4079, 0.3098, 0.8097], ["Hf", 0.8883, 0.5858, 0.6755], ["O", 0.8462, 0.6901, 0.6433], ["O", 0.5639, 0.8963, 0.8002], ["O", 0.4562, 0.1709, 0.857], ["O", 0.5195, 0.0581, 0.6394], ["O", 0.2347, 0.3522, 0.8699], ["O", 0.0858, 0.321, 0.6938], ["Hf", 0.4183, 0.5264, 0.8709], ["O", 0.2883, 0.2906, 0.7041], ["Si", 0.5787, 0.3075, 0.8719], ["Hf", 0.482, 0.6565, 0.6687], ["Hf", 0.7262, 0.8754, 0.8912], ["N", 0.0311, 0.4962, 0.8556], ["O", 0.8966, 0.7617, 0.7], ["N", 0.1413, 0.8152, 0.9603], ["O", 0.9169, 0.175, 0.7688], ["Si", 0.854, 0.0003, 0.8386], ["O", 0.1683, 0.6901, 0.9123], ["O", 0.8248, 0.9416, 0.8063], ["Si", 0.5515, 0.9946, 0.7146], ["Si", 0.1731, 0.6956, 0.6539], ["O", 0.2107, 0.9669, 0.7895], ["O", 0.8701, 0.3785, 0.9028], ["O", 0.4967, 0.2677, 0.6766], ["Hf", 0.4077, 0.8149, 0.9172], ["O", 0.1021, 0.9751, 0.8993], ["O", 0.31, 0.658, 0.7769], ["O", 0.1624, 0.0662, 0.844], ["O", 0.2818, 0.6644, 0.959], ["Hf", 0.2043, 0.8665, 0.7117], ["Si", 0.877, 0.4543, 0.872], ["Hf", 0.7463, 0.6486, 0.852], ["Si", 0.0653, 0.941, 0.8653], ["O", 0.8415, 0.3848, 0.6843], ["N", 0.824, 0.2057, 0.6419], ["N", 0.3472, 0.5699, 0.7052], ["O", 0.1016, 0.3886, 0.9334], ["O", 0.2907, 0.1364, 0.6377], ["N", 0.6005, 0.7122, 0.8578], ["O", 0.8607, 0.1443, 0.9615], ["Hf", 0.3402, 0.1214, 0.8229], ["O", 0.1986, 0.01, 0.6837], ["O", 0.6419, 0.7536, 0.6915], ["O", 0.1367, 0.1478, 0.7699], ["O", 0.7062, 0.2929, 0.9606], ["O", 0.0179, 0.0136, 0.9615], ["O", 0.7271, 0.3411, 0.8571], ["Hf", 0.5571, 0.4571, 0.7887], ["O", 0.6837, 0.5175, 0.6857], ["O", 0.8833, 0.0239, 0.9152], ["O", 0.0592, 0.9084, 0.7397], ["N", 0.1623, 0.3816, 0.7998], ["Hf", 0.1897, 0.9849, 0.9357], ["N", 0.5172, 0.5904, 0.9609], ["Si", 0.9189, 0.8925, 0.722], ["O", 0.2534, 0.8079, 0.7483], ["Hf", 0.8223, 0.846, 0.6662], ["O", 0.3171, 0.6812, 0.6452], ["O", 0.7215, 0.5768, 0.8129], ["O", 0.7399, 0.8615, 0.9615], ["Hf", 0.1887, 0.7063, 0.8591], ["O", 0.5002, 0.4944, 0.6458], ["Hf", 0.912, 0.3388, 0.9397], ["Si", 0.1781, 0.9794, 0.6486], ["O", 0.5522, 0.3928, 0.7486], ["O", 0.2664, 0.3331, 0.967], ["O", 0.4773, 0.0968, 0.7969], ["Hf", 0.5205, 0.1497, 0.939], ["O", 0.8571, 0.5899, 0.8759], ["N", 0.3935, 0.6143, 0.9065], ["O", 0.4576, 0.558, 0.7866], ["O", 0.1733, 0.3755, 0.7453], ["Hf", 0.5056, 0.8169, 0.8399], ["Hf", 0.106, 0.3632, 0.8433], ["Hf", 0.6576, 0.1822, 0.6664], ["O", 0.5635, 0.4511, 0.8674], ["Hf", 0.3098, 0.5002, 0.9422], ["O", 0.3557, 0.9823, 0.9181], ["Hf", 0.3736, 0.7211, 0.7365], ["Si", 0.3119, 0.5436, 0.7998], ["N", 0.11, 0.6911, 0.6881], ["Si", 0.1361, 0.6733, 0.9463], ["O", 0.7051, 0.7135, 0.9144], ["O", 0.3929, 0.8743, 0.7017], ["O", 0.0973, 0.8149, 0.8579], ["O", 0.7941, 0.6511, 0.9621], ["N", 0.0217, 0.9843, 0.6428]]}, "structure_after_r2scan": {"lattice_angstrom": [[9.567, 5.524, 0.0], [-9.567, 5.524, 0.0], [0.0, 0.0, 46.659]], "sites_fractional": [["Ga", 0.9989, 0.5039, 0.6003], ["Ga", 0.1678, 0.8332, 0.5977], ["Ga", 0.9998, 0.9999, 0.6022], ["Ga", 0.1576, 0.3254, 0.6026], ["Ga", 0.3297, 0.6703, 0.6018], ["Ga", 0.3269, 0.1628, 0.5993], ["Ga", 0.4982, 0.4987, 0.6015], ["Ga", 0.6626, 0.8327, 0.6007], ["Ga", 0.4984, 0.0077, 0.6016], ["Ga", 0.6665, 0.3361, 0.5995], ["Ga", 0.8356, 0.6694, 0.6022], ["Ga", 0.8279, 0.1688, 0.6031], ["N", 0.1677, 0.6662, 0.5859], ["N", 0.3334, 0.0018, 0.5854], ["N", 0.162, 0.1667, 0.5865], ["N", 0.3301, 0.4998, 0.5905], ["N", 0.4965, 0.8359, 0.5886], ["N", 0.4952, 0.3329, 0.588], ["N", 0.6647, 0.664, 0.5881], ["N", 0.8315, 0.001, 0.5889], ["N", 0.6659, 0.1706, 0.5864], ["N", 0.8328, 0.5039, 0.587], ["N", 0.998, 0.8331, 0.5866], ["N", 0.9979, 0.3348, 0.5877], ["Ga", 0.1669, 0.6663, 0.5448], ["Ga", 0.3343, 0.0006, 0.5447], ["Ga", 0.1654, 0.1665, 0.5454], ["Ga", 0.3322, 0.4996, 0.5466], ["Ga", 0.4993, 0.8342, 0.5462], ["Ga", 0.4992, 0.3331, 0.5456], ["Ga", 0.6671, 0.6663, 0.546], ["Ga", 0.8339, 0.001, 0.5465], ["Ga", 0.6671, 0.1669, 0.5455], ["Ga", 0.8338, 0.5012, 0.5455], ["Ga", 0.9991, 0.8334, 0.5454], ["Ga", 0.9995, 0.3331, 0.5462], ["N", 0.0, 0.5, 0.532], ["N", 0.1667, 0.8333, 0.532], ["N", 0.0, 0.0, 0.532], ["N", 0.1667, 0.3333, 0.532], ["N", 0.3333, 0.6667, 0.532], ["N", 0.3333, 0.1667, 0.532], ["N", 0.5, 0.5, 0.532], ["N", 0.6667, 0.8333, 0.532], ["N", 0.5, 0.0, 0.532], ["N", 0.6667, 0.3333, 0.532], ["N", 0.8333, 0.6667, 0.532], ["N", 0.8333, 0.1667, 0.532], ["Ga", 0.0, 0.5, 0.49], ["Ga", 0.1667, 0.8333, 0.49], ["Ga", 0.0, 0.0, 0.49], ["Ga", 0.1667, 0.3333, 0.49], ["Ga", 0.3333, 0.6667, 0.49], ["Ga", 0.3333, 0.1667, 0.49], ["Ga", 0.5, 0.5, 0.49], ["Ga", 0.6667, 0.8333, 0.49], ["Ga", 0.5, 0.0, 0.49], ["Ga", 0.6667, 0.3333, 0.49], ["Ga", 0.8333, 0.6667, 0.49], ["Ga", 0.8333, 0.1667, 0.49], ["N", 0.1667, 0.6667, 0.4763], ["N", 0.3333, 1.0, 0.4763], ["N", 0.1667, 0.1667, 0.4763], ["N", 0.3333, 0.5, 0.4763], ["N", 0.5, 0.8333, 0.4763], ["N", 0.5, 0.3333, 0.4763], ["N", 0.6667, 0.6667, 0.4763], ["N", 0.8333, 1.0, 0.4763], ["N", 0.6667, 0.1667, 0.4763], ["N", 0.8333, 0.5, 0.4763], ["N", 0.0, 0.8333, 0.4763], ["N", 1.0, 0.3333, 0.4763], ["Ga", 0.1667, 0.6667, 0.4343], ["Ga", 0.3333, 1.0, 0.4343], ["Ga", 0.1667, 0.1667, 0.4343], ["Ga", 0.3333, 0.5, 0.4343], ["Ga", 0.5, 0.8333, 0.4343], ["Ga", 0.5, 0.3333, 0.4343], ["Ga", 0.6667, 0.6667, 0.4343], ["Ga", 0.8333, 1.0, 0.4343], ["Ga", 0.6667, 0.1667, 0.4343], ["Ga", 0.8333, 0.5, 0.4343], ["Ga", 0.0, 0.8333, 0.4343], ["Ga", 1.0, 0.3333, 0.4343], ["N", 0.0, 0.5, 0.4206], ["N", 0.1667, 0.8333, 0.4206], ["N", 0.0, 0.0, 0.4206], ["N", 0.1667, 0.3333, 0.4206], ["N", 0.3333, 0.6667, 0.4206], ["N", 0.3333, 0.1667, 0.4206], ["N", 0.5, 0.5, 0.4206], ["N", 0.6667, 0.8333, 0.4206], ["N", 0.5, 0.0, 0.4206], ["N", 0.6667, 0.3333, 0.4206], ["N", 0.8333, 0.6667, 0.4206], ["N", 0.8333, 0.1667, 0.4206], ["Ga", 0.0, 0.5, 0.3787], ["Ga", 0.1667, 0.8333, 0.3787], ["Ga", 0.0, 0.0, 0.3787], ["Ga", 0.1667, 0.3333, 0.3787], ["Ga", 0.3333, 0.6667, 0.3787], ["Ga", 0.3333, 0.1667, 0.3787], ["Ga", 0.5, 0.5, 0.3787], ["Ga", 0.6667, 0.8333, 0.3787], ["Ga", 0.5, 0.0, 0.3787], ["Ga", 0.6667, 0.3333, 0.3787], ["Ga", 0.8333, 0.6667, 0.3787], ["Ga", 0.8333, 0.1667, 0.3787], ["N", 0.1667, 0.6667, 0.365], ["N", 0.3333, 1.0, 0.365], ["N", 0.1667, 0.1667, 0.365], ["N", 0.3333, 0.5, 0.365], ["N", 0.5, 0.8333, 0.365], ["N", 0.5, 0.3333, 0.365], ["N", 0.6667, 0.6667, 0.365], ["N", 0.8333, 1.0, 0.365], ["N", 0.6667, 0.1667, 0.365], ["N", 0.8333, 0.5, 0.365], ["N", 0.0, 0.8333, 0.365], ["N", 1.0, 0.3333, 0.365], ["H", 0.3333, 1.0, 0.3431], ["H", 0.1667, 0.1667, 0.3431], ["H", 0.3333, 0.5, 0.3431], ["H", 0.5, 0.8333, 0.3431], ["H", 0.6667, 0.6667, 0.3431], ["H", 0.6667, 0.1667, 0.3431], ["H", 0.8333, 0.5, 0.3431], ["H", 0.0, 0.8333, 0.3431], ["H", 1.0, 0.3333, 0.3431], ["Ga", 0.0028, 0.5041, 0.0024], ["Ga", 0.1672, 0.8352, 0.0003], ["Ga", 0.0049, 0.9971, 0.0022], ["Ga", 0.1767, 0.3288, 1.0], ["Ga", 0.3329, 0.6677, 0.0012], ["Ga", 0.3358, 0.1758, 0.9972], ["Ga", 0.5002, 0.5061, 0.9974], ["Ga", 0.6701, 0.8302, 0.0014], ["Ga", 0.5012, 0.9968, 0.9998], ["Ga", 0.6746, 0.3299, 0.9985], ["Ga", 0.8309, 0.6632, 0.0003], ["Ga", 0.8331, 0.1601, 0.0016], ["N", 0.1686, 0.6689, 0.0148], ["N", 0.3358, 0.0035, 0.0131], ["N", 0.1687, 0.1614, 0.0151], ["N", 0.3336, 0.5036, 0.0146], ["N", 0.5023, 0.8307, 0.0133], ["N", 0.5072, 0.3377, 0.0108], ["N", 0.6686, 0.6667, 0.0154], ["N", 0.8368, 0.9979, 0.0147], ["N", 0.6691, 0.1628, 0.0145], ["N", 0.834, 0.4976, 0.0139], ["N", 0.9984, 0.829, 0.0144], ["N", 0.0043, 0.3327, 0.0116], ["Ga", 0.1674, 0.6677, 0.0563], ["Ga", 0.3337, 0.0012, 0.0548], ["Ga", 0.1678, 0.166, 0.0562], ["Ga", 0.3342, 0.501, 0.0557], ["Ga", 0.5004, 0.8331, 0.0556], ["Ga", 0.5008, 0.3342, 0.054], ["Ga", 0.6665, 0.6662, 0.056], ["Ga", 0.8337, 0.9994, 0.0563], ["Ga", 0.6664, 0.1662, 0.0558], ["Ga", 0.8322, 0.4996, 0.0557], ["Ga", 0.9994, 0.8323, 0.0558], ["Ga", 0.0013, 0.3332, 0.0551], ["N", 0.0, 0.5, 0.0694], ["N", 0.1667, 0.8333, 0.0694], ["N", 0.0, 0.0, 0.0694], ["N", 0.1667, 0.3333, 0.0694], ["N", 0.3333, 0.6667, 0.0694], ["N", 0.3333, 0.1667, 0.0694], ["N", 0.5, 0.5, 0.0694], ["N", 0.6667, 0.8333, 0.0694], ["N", 0.5, 0.0, 0.0694], ["N", 0.6667, 0.3333, 0.0694], ["N", 0.8333, 0.6667, 0.0694], ["N", 0.8333, 0.1667, 0.0694], ["Ga", 0.0, 0.5, 0.1113], ["Ga", 0.1667, 0.8333, 0.1113], ["Ga", 0.0, 0.0, 0.1113], ["Ga", 0.1667, 0.3333, 0.1113], ["Ga", 0.3333, 0.6667, 0.1113], ["Ga", 0.3333, 0.1667, 0.1113], ["Ga", 0.5, 0.5, 0.1113], ["Ga", 0.6667, 0.8333, 0.1113], ["Ga", 0.5, 0.0, 0.1113], ["Ga", 0.6667, 0.3333, 0.1113], ["Ga", 0.8333, 0.6667, 0.1113], ["Ga", 0.8333, 0.1667, 0.1113], ["N", 0.1667, 0.6667, 0.125], ["N", 0.3333, 1.0, 0.125], ["N", 0.1667, 0.1667, 0.125], ["N", 0.3333, 0.5, 0.125], ["N", 0.5, 0.8333, 0.125], ["N", 0.5, 0.3333, 0.125], ["N", 0.6667, 0.6667, 0.125], ["N", 0.8333, 1.0, 0.125], ["N", 0.6667, 0.1667, 0.125], ["N", 0.8333, 0.5, 0.125], ["N", 0.0, 0.8333, 0.125], ["N", 1.0, 0.3333, 0.125], ["Ga", 0.1667, 0.6667, 0.167], ["Ga", 0.3333, 1.0, 0.167], ["Ga", 0.1667, 0.1667, 0.167], ["Ga", 0.3333, 0.5, 0.167], ["Ga", 0.5, 0.8333, 0.167], ["Ga", 0.5, 0.3333, 0.167], ["Ga", 0.6667, 0.6667, 0.167], ["Ga", 0.8333, 1.0, 0.167], ["Ga", 0.6667, 0.1667, 0.167], ["Ga", 0.8333, 0.5, 0.167], ["Ga", 0.0, 0.8333, 0.167], ["Ga", 1.0, 0.3333, 0.167], ["N", 0.0, 0.5, 0.1807], ["N", 0.1667, 0.8333, 0.1807], ["N", 0.0, 0.0, 0.1807], ["N", 0.1667, 0.3333, 0.1807], ["N", 0.3333, 0.6667, 0.1807], ["N", 0.3333, 0.1667, 0.1807], ["N", 0.5, 0.5, 0.1807], ["N", 0.6667, 0.8333, 0.1807], ["N", 0.5, 0.0, 0.1807], ["N", 0.6667, 0.3333, 0.1807], ["N", 0.8333, 0.6667, 0.1807], ["N", 0.8333, 0.1667, 0.1807], ["Ga", 0.0, 0.5, 0.2227], ["Ga", 0.1667, 0.8333, 0.2227], ["Ga", 0.0, 0.0, 0.2227], ["Ga", 0.1667, 0.3333, 0.2227], ["Ga", 0.3333, 0.6667, 0.2227], ["Ga", 0.3333, 0.1667, 0.2227], ["Ga", 0.5, 0.5, 0.2227], ["Ga", 0.6667, 0.8333, 0.2227], ["Ga", 0.5, 0.0, 0.2227], ["Ga", 0.6667, 0.3333, 0.2227], ["Ga", 0.8333, 0.6667, 0.2227], ["Ga", 0.8333, 0.1667, 0.2227], ["N", 0.1667, 0.6667, 0.2364], ["N", 0.3333, 1.0, 0.2364], ["N", 0.1667, 0.1667, 0.2364], ["N", 0.3333, 0.5, 0.2364], ["N", 0.5, 0.8333, 0.2364], ["N", 0.5, 0.3333, 0.2364], ["N", 0.6667, 0.6667, 0.2364], ["N", 0.8333, 1.0, 0.2364], ["N", 0.6667, 0.1667, 0.2364], ["N", 0.8333, 0.5, 0.2364], ["N", 0.0, 0.8333, 0.2364], ["N", 1.0, 0.3333, 0.2364], ["H", 0.3333, 1.0, 0.2582], ["H", 0.1667, 0.1667, 0.2582], ["H", 0.3333, 0.5, 0.2582], ["H", 0.5, 0.8333, 0.2582], ["H", 0.6667, 0.6667, 0.2582], ["H", 0.6667, 0.1667, 0.2582], ["H", 0.8333, 0.5, 0.2582], ["H", 0.0, 0.8333, 0.2582], ["H", 1.0, 0.3333, 0.2582], ["O", 0.571, 0.2643, 0.9056], ["O", 0.5482, 0.1362, 0.7152], ["Si", 0.2219, 0.3914, 0.7122], ["O", 0.6475, 0.0143, 0.6885], ["N", 0.021, 0.5388, 0.6405], ["Si", 0.1678, 0.0227, 0.7621], ["Hf", 0.7387, 0.9682, 0.771], ["O", 0.9983, 0.5256, 0.9611], ["O", 0.6732, 0.3818, 0.6384], ["O", 0.793, 0.8586, 0.746], ["Si", 0.8769, 0.0069, 0.9483], ["N", 0.5356, 0.8985, 0.7445], ["O", 0.7029, 0.9636, 0.8525], ["O", 0.5971, 0.9183, 0.91], ["Hf", 0.9794, 0.3538, 0.6611], ["Si", 0.0789, 0.259, 0.771], ["Hf", 0.3815, 0.8988, 0.7839], ["Hf", 0.1023, 0.1461, 0.6754], ["O", 0.3527, 0.137, 0.9579], ["O", 0.1199, 0.2924, 0.6418], ["N", 0.1843, 0.8361, 0.638], ["O", 0.5184, 0.9851, 0.9613], ["N", 0.8837, 0.8717, 0.858], ["O", 0.9546, 0.1491, 0.8398], ["O", 0.6453, 0.7992, 0.6396], ["O", 0.3082, 0.8148, 0.8217], ["Hf", 0.4422, 0.2415, 0.7192], ["N", 0.3203, 0.5822, 0.8349], ["Si", 0.6809, 0.6816, 0.9481], ["O", 0.3811, 0.8087, 0.8723], ["O", 0.296, 0.0701, 0.7388], ["N", 0.9322, 0.0005, 0.6965], ["Si", 0.5781, 0.4124, 0.6609], ["O", 0.3997, 0.2977, 0.8104], ["Hf", 0.8807, 0.5752, 0.6748], ["O", 0.842, 0.684, 0.6427], ["O", 0.5601, 0.8892, 0.799], ["O", 0.4531, 0.1561, 0.8569], ["O", 0.5137, 0.0571, 0.6388], ["O", 0.2281, 0.338, 0.8689], ["O", 0.0744, 0.3092, 0.6938], ["Hf", 0.4107, 0.5126, 0.8699], ["O", 0.2777, 0.2797, 0.7041], ["Si", 0.5741, 0.2943, 0.8717], ["Hf", 0.4763, 0.6498, 0.6682], ["Hf", 0.7215, 0.8642, 0.8907], ["N", 0.0239, 0.4811, 0.8544], ["O", 0.8949, 0.7538, 0.7002], ["N", 0.1419, 0.8092, 0.9605], ["O", 0.9078, 0.1644, 0.7676], ["Si", 0.8495, 0.9837, 0.8373], ["O", 0.1644, 0.6791, 0.9129], ["O", 0.8192, 0.9298, 0.8046], ["Si", 0.5354, 0.9818, 0.7137], ["Si", 0.1665, 0.6884, 0.6538], ["O", 0.2038, 0.9602, 0.7893], ["O", 0.8713, 0.367, 0.9024], ["O", 0.4918, 0.2622, 0.6762], ["Hf", 0.3983, 0.7985, 0.9142], ["O", 0.0919, 0.9479, 0.8987], ["O", 0.3037, 0.6457, 0.7756], ["O", 0.1593, 0.0494, 0.8445], ["O", 0.2799, 0.6552, 0.9593], ["Hf", 0.1826, 0.8519, 0.712], ["Si", 0.8728, 0.442, 0.8717], ["Hf", 0.7389, 0.6321, 0.8515], ["Si", 0.0575, 0.9198, 0.8644], ["O", 0.8331, 0.3751, 0.6839], ["N", 0.8176, 0.1977, 0.6422], ["N", 0.3366, 0.5595, 0.7035], ["O", 0.0982, 0.379, 0.9375], ["O", 0.2844, 0.129, 0.6375], ["N", 0.5937, 0.6976, 0.857], ["O", 0.8576, 0.1371, 0.9611], ["Hf", 0.3363, 0.1093, 0.8229], ["O", 0.1894, 0.0025, 0.6838], ["O", 0.6355, 0.7416, 0.6912], ["O", 0.1308, 0.1421, 0.7686], ["O", 0.706, 0.2902, 0.9606], ["O", 0.0175, 0.0096, 0.9612], ["O", 0.7224, 0.3276, 0.857], ["Hf", 0.5475, 0.4425, 0.7886], ["O", 0.6781, 0.514, 0.6854], ["O", 0.879, 0.0137, 0.9146], ["O", 0.0471, 0.9, 0.7405], ["N", 0.1528, 0.3707, 0.7989], ["Hf", 0.1869, 0.973, 0.9347], ["N", 0.5166, 0.5872, 0.9611], ["Si", 0.9073, 0.8811, 0.7222], ["O", 0.2348, 0.7924, 0.7479], ["Hf", 0.8148, 0.8359, 0.666], ["O", 0.3119, 0.6766, 0.6445], ["O", 0.7124, 0.5603, 0.8126], ["O", 0.7398, 0.856, 0.9613], ["Hf", 0.1841, 0.6898, 0.8548], ["O", 0.4941, 0.4883, 0.6455], ["Hf", 0.9069, 0.3331, 0.94], ["Si", 0.1714, 0.9733, 0.6488], ["O", 0.539, 0.3774, 0.7483], ["O", 0.2753, 0.3276, 0.9684], ["O", 0.4715, 0.0895, 0.7953], ["Hf", 0.5178, 0.1392, 0.9388], ["O", 0.8494, 0.5749, 0.8761], ["N", 0.3852, 0.5988, 0.906], ["O", 0.4497, 0.5445, 0.7871], ["O", 0.1638, 0.3698, 0.7445], ["Hf", 0.5026, 0.8053, 0.8383], ["Hf", 0.0974, 0.3465, 0.8425], ["Hf", 0.649, 0.1732, 0.6669], ["O", 0.5553, 0.4352, 0.8672], ["Hf", 0.3091, 0.4909, 0.9423], ["O", 0.3548, 0.9721, 0.9179], ["Hf", 0.3546, 0.7069, 0.7353], ["Si", 0.3031, 0.5318, 0.7991], ["N", 0.101, 0.6774, 0.6878], ["Si", 0.1351, 0.6658, 0.9468], ["O", 0.7029, 0.7049, 0.9142], ["O", 0.3749, 0.8674, 0.7014], ["O", 0.0863, 0.7927, 0.8558], ["O", 0.7929, 0.6457, 0.9621], ["N", 0.0146, 0.9781, 0.6427]]}, "definitions": "The barrier for holes is the channel's valence edge less the insulator's, and that for electrons is the insulator's conduction edge less the channel's. By our own rule, the glass's valence edge passes over one filled level for every 20 anions, which in oxides usually puts it 0.2 to 0.7 eV under the highest, and with nitrogen can put it further. Its conduction edge passes over up to as many empty levels that are spread over fewer than ten atoms.", "run_times": ["r²SCAN and HSE06 on the channel's crystal (4 atoms): 11 s on 16 vCPUs (Intel Xeon).", "melt, quench and vibrations of the glass with PET-MAD, 6 runs (107 atoms): 1,753 to 2,466 s each on 4 vCPUs (AMD EPYC).", "r²SCAN relaxation of the glass in the DFT code, 6 runs (107 atoms): 233 to 1,098 s each on 16 vCPUs (Intel Xeon).", "levels of the glass in the DFT code, once with HSE06 and twice with dielectric-dependent PBE0, 6 runs (107 atoms): 593 to 858 s each on 16 vCPUs (Intel Xeon).", "melt and quench of the insulator on the channel with PET-MAD, 10 runs (289 atoms): 1,065 to 2,572 s each on 16 vCPUs (AMD EPYC).", "r²SCAN relaxation of the stack in the DFT code, 10 runs (379 atoms): 471 to 1,973 s each on 16 vCPUs (AMD EPYC, Intel Xeon)."]}